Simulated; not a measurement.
{"formula": "HfTi2Ag", "space_group": "P4/mmm", "property": "optical response and colour of a metal", "method": {"name": "r²SCAN", "program": "dft", "known_error": "In our tests on 21 metals, its reflectance near 633 nm missed the measured one by 4 percentage points in the median, but by 19 to 28 in copper, TiN and AuAl₂, and in an earlier test by 38 in VN."}, "notes": ["The spectrum is that of independent particles, without local fields or spin–orbit coupling. The free electrons' damping isn't calculated, but taken as 0.1 eV. The transitions between bands are smeared by 0.1 eV, and their lifetimes, which would smooth peaks and dips, are left out.", "A reflectance is a flat surface's at normal incidence, and the colour is that of its mirror reflection in daylight. They and ε are means over polarisations. The film is free-standing and has that mean ε, and the sunlight is AM1.5G. The sphere is far smaller than the wavelength, and a value for a range is a mean over photon energy.", "r²SCAN puts the filled d bands of Ag too high, so any transitions from them begin too low, in a true metal by some tenths of an eV. These are the figures of the magnetic order that is given, and can change much with that order. The plasma energy and colour can be far off if the moments are false.", "The lowest plasmon is taken as the first energy at which ε₁ rises through zero with an ε₂ under 2, or under 5 if that zero is sharp. The strongest peak of energy loss can lie far higher. Over 8 eV ε₁ often grazes zero, so the plasmon can be many eV wide, and another zero could have counted. Its energy hasn't been tested against measurement."], "caution": "The crystal's structure or ground state is in some doubt; see the notes after the results.", "structure": {"cell": {"a": 3.052, "c": 7.98}, "sites": [["Hf", "1a", 0, 0, 0], ["Ti", "2h", 0.5, 0.5, 0.258], ["Ag", "1b", 0, 0, 0.5]], "relaxed_in": "r²SCAN", "starting_structure": "a calculated one from the Alexandria database"}, "values": {"unscreened_plasma_energy_of_free_electrons_eV": 2.32, "polarisation_of_plasmon_and_onset": "none, as they are those of the mean ε", "lowest_plasmon_eV": 11.35, "interband_onset_eV": null, "reflectance_percent": {"450 nm": 53, "550 nm": 60, "633 nm": 64, "650 nm": 65}, "permittivity_at_633_nm": {"ε1": -8.5, "ε2": 25}, "interband_ε2": {"0.5 eV": 81, "0.75 eV": 47, "1 eV": 36, "1.25 eV": 36, "1.5 eV": 40, "2 eV": 24, "3 eV": 12, "5 eV": 6.1}, "plasmonic_quality_−ε1/ε2_at_633_nm": 0.34, "colour_CIELAB": {"L*": 82, "a*": 1, "b*": 7, "C*": 7}, "sunlight_absorbed_by_an_opaque_piece_percent": 39, "daylight_through_a_10_nm_film_percent": 23, "width_of_hyperbolic_range_eV": 0.0, "absorption_of_a_small_sphere_in_water_um2_per_um3": {"400 to 700 nm": 17, "700 to 1350 nm": 3.7}, "mean_interband_ε2_from_800_to_2500_nm": 44}, "ground_state": {"method": "r²SCAN", "program": "dft", "energy_above_hull_meV_per_atom": 85, "magnetic_order": "antiferromagnetic"}, "notes_on_the_results": {"notes": ["The mean ε₁ first rises through zero at 0.84 eV, but with an ε₂ of 40 that is too damped to count as a plasmon. The lowest zero that is sharp, or has little loss, is the plasmon at 11.35 eV. By axis, the lowest plasmons are: none under 8 eV (a zero at 0.34 eV is too damped) across c and 5.53 eV (a zero at 0.15 eV is too damped) along c.", "Up to 8 eV, the mean ε₂ of the transitions between bands has a local peak of 7.9 at 5.6 eV. It is already over 1 at 0.3 eV, the lowest energy that is looked at, so no onset is given. A clear window, in which it stays under 1 just above the plasmon, is looked for only where the plasmon lies under 5 eV.", "The absorption of a small sphere of it in water has no strong, clear peak between 0.5 and 5 eV, but rises to 75 μm² per μm³ by 5 eV. The sphere's plasmon needs ε₁ near −3.5 and a small ε₂.", "From 3.57 eV to 4.29 eV, ε₁ is negative for one polarisation and positive for another, and that is the widest of several such stretches. But to count as hyperbolic it has to be larger in size than ε₂ in both, and no such range is 0.05 eV wide. Within that stretch it comes nearest at 3.76 eV, where ε is −3.7 + 9.0i across c and 1.2 + 9.4i along c.", "The remaining notes are on the crystal's structure and ground state.", "DFT often gives a metal weak moments that the real one lacks, so this one's may not be real."]}, "run_times": {"this_property": ["r²SCAN single point with independent-particle optics (8 atoms, 1,728 k-points, 144 bands, k·p interpolation between the k-points, spin-polarised): 3.9 min on 16 vCPUs (Intel Xeon)."]}}